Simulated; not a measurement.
{"formula": "C7H13N5", "space_group": "P-1", "property": "spin–orbit splittings at the band edges", "method": {"name": "r²SCAN with spin–orbit coupling", "program": "dft", "known_error": "In our tests on 11 semiconductors with no atom heavier than tellurium, r²SCAN's split-off energies were typically 5% under the measured ones (in Carrier and Wei, arXiv:cond-mat/0403409), while its gaps are usually too narrow, and its spin splittings have had only one test against measurement (Sakano et al., arXiv:1205.3005)."}, "notes": ["The bands, and so the gap, were made self-consistent with spin–orbit coupling, with no atom moved.", "The crystal has an inversion, which with time reversal keeps every level twofold, so no band's spins are split.", "Coordinates of k are in the reciprocal axes of the conventional cell.", "The remaining notes are on the crystal's structure and ground state.", "In a crystal of molecules, the gap in r²SCAN+rVV10 was typically 35 to 45% narrower than by G₀W₀ in our tests."], "values": {"r²SCAN_gap_without_the_coupling_eV": 5.68, "r²SCAN_gap_with_the_coupling_eV": 5.68, "valence_top_at": "near k = (0.46, 0.33, −0.5)", "conduction_bottom_at": "near k = (−0.55, 0.37, 0.25)", "valence_spin_splitting_meV": 0, "valence_spin_splitting_coefficient_α_eV_Å": 0, "conduction_spin_splitting_meV": 0, "conduction_spin_splitting_coefficient_α_eV_Å": 0}, "structure": {"cell": {"a": 6.048, "b": 8.052, "c": 8.581, "alpha": 89.57, "beta": 110.58, "gamma": 91.33}, "sites": [["C", "2i", 0.0679, 0.4381, 0.3087], ["C", "2i", 0.0721, 0.2651, 0.2419], ["C", "2i", 0.1037, 0.9091, 0.2807], ["C", "2i", 0.129, 0.014, 0.8015], ["C", "2i", 0.1638, 0.4773, 0.785], ["C", "2i", 0.3623, 0.7609, 0.8446], ["C", "2i", 0.3729, 0.5858, 0.7838], ["H", "2i", 0.053, 0.2661, 0.11], ["H", "2i", 0.0942, 0.4276, 0.4413], ["H", "2i", 0.1229, 0.8428, 0.6205], ["H", "2i", 0.1719, 0.3572, 0.7296], ["H", "2i", 0.173, 0.454, 0.9133], ["H", "2i", 0.1721, 0.0105, 0.9361], ["H", "2i", 0.2189, 0.5101, 0.3011], ["H", "2i", 0.2347, 0.2037, 0.3147], ["H", "2i", 0.2681, 0.08, 0.7704], ["H", "2i", 0.3785, 0.5918, 0.6579], ["H", "2i", 0.375, 0.7639, 0.975], ["H", "2i", 0.4995, 0.8425, 0.8286], ["H", "2i", 0.4611, 0.4685, 0.1377], ["N", "2i", 0.1308, 0.8374, 0.7464], ["N", "2i", 0.1901, 0.8611, 0.4397], ["N", "2i", 0.2565, 0.881, 0.2038], ["N", "2i", 0.4043, 0.8023, 0.4611], ["N", "2i", 0.4433, 0.8133, 0.3207]], "relaxed_in": "r²SCAN+rVV10", "starting_structure": "a measured one from the Crystallography Open Database"}, "ground_state": {"method": "r²SCAN+rVV10", "program": "dft", "energy_above_hull_meV_per_atom": 194, "magnetic_order": "none"}, "notes_on_the_results": {"notes": ["Without the coupling, neither edge is a threefold level that lies clear of the other bands, so no split-off energy is given.", "The remaining notes are on the crystal's structure and ground state.", "Its volume ends 7% smaller than in the measured structure from which it began. The calculation leaves out thermal and zero-point expansion."]}, "run_times": {"this_property": ["r²SCAN single point, 2 runs (50 atoms): 7 s (32 k-points) and 14 s (120 k-points) on 16 vCPUs (AMD EPYC).", "r²SCAN single point with band energies, 3 runs (50 atoms, 32 k-points): from 9 s (bands at 15 k-points) to 21 s (bands at 106 k-points) on 16 vCPUs (AMD EPYC), summing to 41 s.", "r²SCAN+SOC single point with band energies (50 atoms, 32 k-points, with a search for the band edges over many further k-points): 28 s on 16 vCPUs (AMD EPYC).", "Together these used 24 vCPU-minutes."]}}